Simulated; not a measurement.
{"formula": "Ca10(PO4)6Te", "space_group": "P-3", "property": "electric field gradients and quadrupole couplings", "method": {"name": "r²SCAN", "program": "dft", "known_error": "In our tests on 74 crystals, 83 quadrupole couplings of various elements lay typically 10% from the measured ones, and within 25% four times in five, though small ones can be far off."}, "notes": ["The gradients are for atoms at rest. Vzz is the tensor's principal value of largest size. A coupling is the size of eQVzz/h, for the isotope's tabulated quadrupole moment Q (Stone, IAEA, INDC(NDS)-0833, 2021). A site's number counts its element's sites in the structure's order.", "Spin–orbit coupling is left out, which can move the gradients at and beside Te. In our tests it moved some heavy elements' by next to nothing, and Bi's in Bi₂Se₃ by over half.", "The remaining notes are on the crystal's structure and ground state.", "The gap in r²SCAN is typically 20 to 30% too narrow, by our tests.", "With spin–orbit coupling a gap in r²SCAN is usually too narrow, so it needn't be nearer the real one than the gap without."], "caution": "The crystal's structure or ground state is in some doubt; see the notes after the results.", "structure": {"cell": {"a": 9.58, "c": 6.847}, "sites": [["Ca", "2d", "1/3", "2/3", 0.0098], ["Ca", "2d", "1/3", "2/3", 0.5187], ["Ca", "6g", 0.0176, 0.273, 0.7398], ["P", "6g", 0.0302, 0.4024, 0.2476], ["O", "6g", 0.0735, 0.3096, 0.3977], ["O", "6g", 0.0965, 0.3964, 0.0461], ["O", "6g", 0.1171, 0.5838, 0.3031], ["O", "6g", 0.1548, 0.6706, 0.7523], ["Te", "1a", 0, 0, 0]], "relaxed_in": "r²SCAN", "starting_structure": "a guess, made by putting other elements into another crystal's structure, and relaxing or resizing it with learned potentials"}, "values": {"sites": {"Ca1": {"Vzz_1e21_V_per_m2": 1.72, "asymmetry": 0.0, "isotope": "43Ca", "quadrupole_coupling_size_MHz": 1.69, "highest_NQR_line_MHz": 0.363}, "Ca2": {"Vzz_1e21_V_per_m2": -2.37, "asymmetry": 0.0, "isotope": "43Ca", "quadrupole_coupling_size_MHz": 2.34, "highest_NQR_line_MHz": 0.501}, "Ca3": {"Vzz_1e21_V_per_m2": -3.48, "asymmetry": 0.3, "isotope": "43Ca", "quadrupole_coupling_size_MHz": 3.44, "highest_NQR_line_MHz": 0.73}, "P": {"Vzz_1e21_V_per_m2": -1.03, "asymmetry": 0.38}, "O1": {"Vzz_1e21_V_per_m2": 7.99, "asymmetry": 0.22, "Vzz_axis": "towards a neighbouring P", "isotope": "17O", "quadrupole_coupling_size_MHz": 4.95, "highest_NQR_line_MHz": 1.47}, "O2": {"Vzz_1e21_V_per_m2": 7.92, "asymmetry": 0.21, "Vzz_axis": "towards a neighbouring P", "isotope": "17O", "quadrupole_coupling_size_MHz": 4.9, "highest_NQR_line_MHz": 1.46}, "O3": {"Vzz_1e21_V_per_m2": 7.77, "asymmetry": 0.19, "Vzz_axis": "towards a neighbouring P", "isotope": "17O", "quadrupole_coupling_size_MHz": 4.81, "highest_NQR_line_MHz": 1.43}, "O4": {"Vzz_1e21_V_per_m2": 8.44, "asymmetry": 0.22, "Vzz_axis": "at right angles to c (towards a neighbouring P)", "isotope": "17O", "quadrupole_coupling_size_MHz": 5.23, "highest_NQR_line_MHz": 1.55}, "Te": {"Vzz_1e21_V_per_m2": 15.6, "asymmetry": 0.0}}}, "ground_state": {"method": "r²SCAN", "program": "dft", "energy_above_hull_meV_per_atom": 0, "magnetic_order": "none"}, "notes_on_the_results": {"notes": ["By Löwdin's projections, O1's p orbital along the axis of Vzz holds 1.57 electrons, and the two across it 1.77 each on average; O2's p orbital along the axis of Vzz holds 1.56 electrons, and the two across it 1.77 each on average; O4's p orbital along the axis of Vzz holds 1.56 electrons, and the two across it 1.77 each on average. These counts move charge from anions to cations, so they compare only between sites with like neighbours, and to about 0.03 electron. In our tests such counts followed large changes of a gradient, but not always those of about 10%.", "The remaining notes are on the crystal's structure and ground state.", "The ground state's band edges weren't searched for again with spin–orbit coupling, so its gap with that may be too wide."]}, "run_times": {"this_property": ["r²SCAN single point with electric field gradients (41 atoms, 96 k-points): 17 s on 16 vCPUs (AMD EPYC).", "r²SCAN single point (41 atoms, 96 k-points): 26 s on 16 vCPUs (AMD EPYC).", "Together these used 11 vCPU-minutes."]}}